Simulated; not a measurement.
{"formula": "PdV2Se2S4", "space_group": "C2/m", "property": "orbital make-up of the electronic states", "method": {"name": "r²SCAN+rVV10, with Löwdin's projections of the states", "program": "our DFT code", "known_error": "In our tests on 61 crystals, our DFT code and VASP agreed within 0.05 eV on a centre and 1 point on a share nine times in ten, but another choice of orbitals often changes a share by 10 to 60% of itself, and typically moves a centre by 0.1 eV, or by 0.3 for an early metal's d and 0.7 for a metal's p."}, "notes": ["Our DFT code projects the states on free atoms' orbitals, made orthogonal by Löwdin's method, and our own script averages over energy, so counts and shares are approximate.", "A shell's centre is the mean energy of the middle 80% of its filled states, over all its element's atoms, and its marks are the means around their 10% and 90% points. Its count includes its share of the bonds, so a formally empty shell has one too.", "Energies are from the Fermi level, and states are counted down to −12 eV, or −17 for V 3d, Se 4p and S 3p. A shell may have gaps between its marks, so its centre is a mean and needn't be a level. Weight in a distant band can pull a mark far out, and the centre too.", "Densities of states are of both spins, and are converged to about 5%, except beside narrow peaks and in dips. Those at the Fermi level are averaged over about 0.1 eV, so beside a steep edge they take in its tail.", "The rest of the states lies in shells that aren't named, such as most elements' outer s, or in no orbital, as between the atoms. Most metals' empty p shells aren't projected on, so their neighbours' counts and shares take in part of that weight.", "These states are calculated without spin–orbit coupling, which would split Se 4p."], "structure": {"cell": {"a": 12.115, "b": 3.119, "c": 9.656, "beta": 114.44}, "sites": [["Pd", "2a", 0, 0, 0], ["V", "4i", 0.322, 0, 0.7046], ["Se", "4i", 0.0054, 0, 0.2563], ["S", "4i", 0.2096, 0, 0.1325], ["S", "4i", 0.3255, 0, 0.4505]], "relaxed_in": "r²SCAN+rVV10", "starting_structure": "a calculated one from the Open Quantum Materials Database"}, "values": {"filled_shells": {"Pd 4d": {"electrons_per_atom": 8.9, "centre_eV": -3.49, "lower_mark_eV": -5.6, "upper_mark_eV": -1.6}, "V 3d": {"electrons_per_atom": 3.8, "centre_eV": -2.79, "lower_mark_eV": -7.2, "upper_mark_eV": -0.9}, "Se 4p": {"electrons_per_atom": 4.2, "centre_eV": -3.37, "lower_mark_eV": -5.9, "upper_mark_eV": -1.2}, "S 3p": {"electrons_per_atom": 4.4, "centre_eV": -3.59, "lower_mark_eV": -6.0, "upper_mark_eV": -1.2}}, "states_at_the_fermi_level_per_eV_per_atom": 0.2, "mean_states_per_eV_per_atom_in_ranges_from_the_fermi_level": {"−1.5 to 0 eV": 0.48, "−0.3 to 0 eV": 0.21, "0 to 0.3 eV": 0.15, "0 to 1.5 eV": 0.62}, "shares_at_the_fermi_level_percent": {"V 3d": 50, "S 3p": 20, "Se 4p": 15, "Pd 4d": 9, "the rest": 6}, "states_at_the_fermi_level_per_eV_per_atom_of_its_element": {"Pd 4d": 0.15, "V 3d": 0.44, "Se 4p": 0.13, "S 3p": 0.088}}, "ground_state": {"method": "r²SCAN+rVV10", "program": "our DFT code", "energy_above_hull_meV_per_atom": 97, "magnetic_order": "none"}, "notes_on_the_results": {"notes": ["Within 1.5 eV of the Fermi level the density of states, per eV and atom and averaged over about 0.1 eV, is highest (1.12) at +1.35 eV. Within 1.5 eV of the Fermi level it is lowest (0.13) at +0.25 eV."]}, "run_times": {"this_property": ["Our DFT code, r²SCAN+rVV10 single point with density of states (9 atoms, 12×12×12 k-mesh, 22×22×22 k-mesh for the density of states): 1.8 min on 16 vCPUs (AMD EPYC)."]}}